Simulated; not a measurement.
{"material": "amorphous SiO₂/largely crystalline HfO₂ with an oxide layer of 75% Y and 25% Rb", "family": "dipole layers between amorphous silica and largely crystalline hafnia", "design": {"dopant": "Y", "codopant": "Rb", "share": 25}, "added_cations_1e14_per_cm2": {"Rb": 1.81, "Y": 5.44}, "method": "Learned potentials made this structure. NEP89 quenched the two films, and PET-MAD relaxed them, and then, with every mass set to 25 u, melted the middle of the stack at 5000 K, held it at 3200 K for 4.5 ps, cooled it to 1400 K in 9 ps and then to 100 K, and relaxed it. r²SCAN at 500 eV (PAW, Γ point, dipole correction) then relaxed it for up to 12 steps, towards 0.12 eV/Å. Atoms tagged 0 stayed where the potentials put them, and those tagged 2 moved as one body. The undoped stacks' and crystalline oxides' values were calculated beforehand in the DFT code, with the same PAW files. A threshold shift is the vacuum step of a blank, which is the same stack with a layer of HfO₂, less this stack's.", "check_against_measurements": "This method missed its check: for six elements, differences between mean shifts were 0.32 V off, where 0.25 was allowed and predicting no change gives 0.44. That supports a large change's direction, and not its size. The other quantities are unchecked. No measured shift was compared for Rb. Measured with Y alone, in other stacks: −0.14 V for 0.1 nm of its oxide, and −0.22 V for 0.7 nm (Zheng et al., IEEE Transactions on Electron Devices, 2022).", "limits": "There is no silicon channel, gate metal or fixed charge, and the layer was put at the interface by hand. The potentials have no explicit long-range electrostatics. PET-MAD's energies favour large dipoles more than r²SCAN's do, so it probably exaggerates differences between layers. The slab's free faces can set its gap. The melt's height is fixed by an assumed volume for each oxide, which the added thickness mostly repeats.", "note": "This is one small glass. Its step scatters from glass to glass by 0.6 to 1.2 V, depending on the layer, so only the mean of many is a prediction. A state's shares are as the DFT code divides it among the atoms, and another division would give other shares.", "zero_of_the_shifts": "The blank only adds HfO₂ to HfO₂, which should shift nothing, yet its vacuum step lies 0.26 ± 0.05 V from that of the stack with no layer, for an unknown cause. So the zero of these shifts is unsure by about that much, and those from the blank were mostly more negative than the measured ones.", "threshold_shift_of_all_cells_V": {"mean": -1.014, "standard_error": 0.09, "cells": 125, "mean_from_the_stack_with_no_layer": -0.749}, "r2SCAN": {"vacuum_step_hafnia_less_silica_eV": -0.321, "slab_gap_eV": 4.031, "highest_filled_state_shares": {"Si": 0.0, "O": 0.95, "Hf": 0.03, "Y": 0.01, "Rb": 0.0}, "lowest_empty_state_shares": {"Si": 0.11, "O": 0.61, "Hf": 0.19, "Y": 0.05, "Rb": 0.04}, "threshold_shift_V": -1.083, "largest_force_left_eV_per_angstrom": 0.541, "dopants": {"Rb": {"effective_coordination_number": 5.83, "oxygen_bond_angstrom": 3.023, "share_of_its_oxygens_on_Si": 0.67, "share_of_its_oxygens_on_Hf": 0.4}, "Y": {"effective_coordination_number": 5.33, "oxygen_bond_angstrom": 2.258, "share_of_its_oxygens_on_Si": 0.4, "share_of_its_oxygens_on_Hf": 0.6}}, "Si_O_Si_bridges": 43, "oxygens_on_one_Si": 10, "O_O_bonds": 0}, "structure_from_the_learned_potentials": {"cell_angstrom": [10.5, 10.5, 29.0], "elements": "Si O Si O O Si Si O Si O O O O Si O Si O O O O Si O Si O O Si Si Si O O O O Si O O Si O O O Si O O O Si O Si O O O O O O O Si Si O O O O O O O Si Si Si O Si O O Si O O O Hf O O O Hf Hf O Hf O O O O O O O O O O Hf O O O Hf O O O Hf O O O O O Hf O O O Hf O Hf O Hf Hf O Hf O O O O O Hf Hf O Hf Hf O O O Hf O Hf Hf O O Hf O O O Hf O Hf Hf Y O O Y O Rb Y O O O O O Y Y Rb O O Y", "tags": "000011000110111111111010000111101010110101001101010011001110000000001100122111212212122122211111112122112221221221221211122211112212211221222111111111111111111111", "positions_angstrom": [[4.75, 7.036, 8.511], [2.42, 5.132, 5.765], [0.911, 1.338, 6.03], [9.968, 1.146, 5.261], [8.23, 0.513, 12.154], [7.028, 5.41, 9.076], [4.015, 5.354, 6.143], [6.361, 6.863, 8.721], [9.177, 10.267, 5.694], [10.344, 8.287, 9.834], [5.738, 0.933, 11.722], [8.077, 5.046, 7.864], [3.295, 5.332, 11.146], [4.311, 0.736, 10.98], [5.685, 4.554, 9.392], [0.415, 8.537, 11.405], [3.6, 3.315, 9.68], [9.932, 7.893, 12.456], [4.565, 0.837, 9.35], [2.237, 8.818, 9.065], [2.015, 3.146, 9.344], [4.184, 5.686, 7.752], [3.086, 8.518, 10.413], [8.884, 2.545, 7.976], [4.571, 6.675, 5.354], [6.017, 2.934, 6.118], [1.333, 4.062, 6.358], [7.226, 1.332, 11.235], [1.979, 7.908, 11.458], [9.47, 6.811, 15.928], [3.882, 9.671, 11.163], [9.097, 10.41, 7.334], [1.644, 5.501, 10.801], [2.568, 8.235, 5.374], [3.308, 1.68, 11.726], [8.727, 3.839, 7.002], [0.796, 10.149, 11.518], [7.105, 1.186, 9.591], [7.56, 3.459, 5.913], [0.591, 7.008, 16.156], [10.188, 4.301, 6.365], [7.633, 2.89, 11.667], [1.618, 2.688, 5.524], [0.97, 7.788, 8.726], [1.399, 6.339, 9.358], [0.397, 1.09, 10.82], [4.386, 8.223, 7.45], [1.567, 1.661, 9.827], [6.209, 0.022, 7.37], [9.696, 0.787, 9.771], [0.701, 8.116, 7.192], [10.209, 9.089, 5.173], [1.121, 4.057, 10.319], [4.498, 4.365, 10.51], [6.171, 10.5, 5.74], [0.667, 1.459, 7.63], [7.719, 5.373, 10.553], [5.479, 4.337, 11.844], [4.216, 7.42, 9.973], [5.818, 1.536, 5.278], [7.659, 10.104, 5.164], [1.819, 3.884, 7.88], [4.148, 8.184, 5.828], [5.887, 1.155, 8.479], [1.2, 8.951, 5.888], [4.926, 4.071, 5.725], [9.696, 1.158, 8.22], [5.078, 9.391, 5.238], [1.267, 6.062, 15.019], [7.149, 4.456, 11.838], [1.77, 10.483, 5.9], [5.759, 2.565, 7.688], [1.434, 7.674, 20.2], [4.285, 2.496, 23.412], [0.285, 9.5, 21.824], [4.242, 5.425, 18.226], [8.969, 9.718, 16.484], [3.671, 2.089, 15.838], [6.951, 7.746, 22.309], [8.627, 2.145, 15.929], [4.288, 5.995, 23.411], [3.142, 0.747, 23.834], [4.346, 0.466, 19.924], [5.584, 7.745, 23.781], [3.36, 0.564, 14.689], [0.287, 5.998, 21.823], [5.536, 9.499, 21.825], [6.791, 5.925, 17.768], [0.332, 4.246, 23.778], [8.061, 2.496, 22.02], [8.064, 5.997, 22.018], [0.318, 10.249, 16.474], [4.403, 7.944, 19.341], [6.537, 4.366, 20.14], [1.013, 6.638, 17.673], [0.523, 5.994, 19.472], [10.167, 1.293, 17.961], [10.134, 3.808, 14.51], [8.392, 4.246, 23.831], [8.089, 4.351, 18.648], [5.533, 2.498, 21.825], [3.144, 7.747, 23.833], [1.961, 2.249, 17.029], [1.028, 8.532, 15.796], [0.282, 2.495, 21.821], [9.537, 2.495, 23.408], [3.141, 4.247, 23.836], [8.858, 3.004, 19.868], [5.583, 4.245, 23.781], [9.54, 9.495, 23.412], [6.888, 0.755, 20.072], [9.536, 5.995, 23.409], [0.335, 0.747, 23.78], [3.0, 1.137, 18.636], [1.7, 4.247, 22.308], [2.814, 9.497, 22.021], [0.174, 2.612, 19.562], [5.536, 5.996, 21.824], [9.086, 6.099, 19.194], [6.832, 7.718, 20.16], [1.285, 4.239, 20.104], [8.394, 0.748, 23.836], [4.287, 9.497, 23.41], [6.95, 0.746, 22.31], [10.106, 4.002, 17.892], [0.728, 9.458, 19.681], [5.411, 6.274, 19.618], [5.155, 3.402, 15.793], [2.811, 2.497, 22.023], [2.814, 5.995, 22.021], [5.686, 9.45, 19.657], [5.584, 0.748, 23.783], [1.7, 0.746, 22.306], [10.484, 2.879, 16.233], [1.374, 0.917, 20.158], [8.062, 9.497, 22.028], [1.702, 7.746, 22.307], [3.81, 2.876, 19.175], [8.393, 7.744, 23.835], [0.334, 7.748, 23.78], [6.949, 4.246, 22.307], [4.369, 0.858, 17.267], [5.609, 2.402, 19.707], [5.215, 5.16, 16.58], [9.823, 5.926, 13.732], [9.531, 9.09, 18.991], [4.341, 6.135, 15.155], [7.935, 0.838, 17.688], [0.124, 2.018, 12.097], [7.512, 8.471, 11.034], [8.266, 7.863, 17.742], [6.802, 2.822, 18.085], [1.76, 9.952, 18.023], [7.847, 5.042, 13.128], [2.606, 3.232, 14.387], [1.056, 5.631, 12.289], [8.994, 2.068, 13.662], [2.859, 5.252, 13.82], [3.887, 8.724, 16.328], [0.328, 1.09, 14.958], [6.683, 9.427, 17.925], [1.982, 1.416, 13.346]]}, "structure_after_r2SCAN": {"cell_angstrom": [10.5, 10.5, 29.0], "elements": "Si O Si O O Si Si O Si O O O O Si O Si O O O O Si O Si O O Si Si Si O O O O Si O O Si O O O Si O O O Si O Si O O O O O O O Si Si O O O O O O O Si Si Si O Si O O Si O O O Hf O O O Hf Hf O Hf O O O O O O O O O O Hf O O O Hf O O O Hf O O O O O Hf O O O Hf O Hf O Hf Hf O Hf O O O O O Hf Hf O Hf Hf O O O Hf O Hf Hf O O Hf O O O Hf O Hf Hf Y O O Y O Rb Y O O O O O Y Y Rb O O Y", "tags": "000011000110111111111010000111101010110101001101010011001110000000001100122111212212122122211111112122112221221221221211122211112212211221222111111111111111111111", "positions_angstrom": [[4.75, 7.036, 8.511], [2.42, 5.132, 5.765], [0.911, 1.338, 6.03], [9.968, 1.146, 5.261], [8.228, 0.534, 12.122], [7.05, 5.427, 9.076], [4.015, 5.354, 6.143], [6.361, 6.863, 8.721], [9.177, 10.267, 5.694], [10.352, 8.179, 9.85], [5.737, 0.961, 11.73], [8.077, 5.046, 7.864], [3.297, 5.351, 10.989], [4.294, 0.82, 10.998], [5.722, 4.543, 9.349], [0.425, 8.508, 11.393], [3.654, 3.318, 9.566], [9.905, 7.974, 12.463], [4.577, 0.828, 9.36], [2.208, 8.845, 9.084], [2.076, 3.069, 9.289], [4.184, 5.686, 7.752], [3.09, 8.594, 10.419], [8.884, 2.545, 7.976], [4.571, 6.675, 5.354], [6.017, 2.934, 6.118], [1.333, 4.062, 6.358], [7.216, 1.382, 11.238], [2.04, 7.925, 11.496], [9.562, 7.207, 15.703], [3.833, 9.764, 11.203], [9.097, 10.41, 7.334], [1.639, 5.45, 10.632], [2.568, 8.235, 5.374], [3.341, 1.875, 11.656], [8.727, 3.839, 7.002], [0.821, 10.083, 11.41], [7.1, 1.258, 9.596], [7.56, 3.459, 5.913], [0.685, 7.442, 15.854], [10.188, 4.301, 6.365], [7.631, 2.936, 11.716], [1.618, 2.688, 5.524], [0.97, 7.788, 8.726], [1.445, 6.308, 9.224], [0.493, 1.023, 10.761], [4.386, 8.223, 7.45], [1.674, 1.568, 9.759], [6.209, 0.022, 7.37], [9.735, 0.791, 9.759], [0.701, 8.116, 7.192], [10.209, 9.089, 5.173], [1.166, 3.96, 10.278], [4.526, 4.348, 10.447], [6.171, 10.5, 5.74], [0.667, 1.459, 7.63], [7.749, 5.378, 10.541], [5.488, 4.413, 11.792], [4.238, 7.514, 9.967], [5.818, 1.536, 5.278], [7.659, 10.104, 5.164], [1.819, 3.884, 7.88], [4.148, 8.184, 5.828], [5.887, 1.155, 8.479], [1.2, 8.951, 5.888], [4.926, 4.071, 5.725], [9.696, 1.158, 8.22], [5.078, 9.391, 5.238], [1.314, 6.528, 14.675], [7.155, 4.517, 11.849], [1.77, 10.483, 5.9], [5.759, 2.565, 7.688], [1.653, 8.278, 19.83], [4.459, 3.109, 23.041], [0.459, 10.113, 21.453], [4.419, 6.186, 17.739], [8.934, 10.286, 16.001], [3.907, 2.986, 15.585], [7.125, 8.359, 21.938], [8.703, 2.627, 15.605], [4.461, 6.608, 23.04], [3.316, 1.36, 23.463], [4.478, 1.105, 19.576], [5.758, 8.358, 23.41], [3.5, 1.481, 14.489], [0.461, 6.611, 21.452], [5.709, 10.112, 21.454], [6.971, 6.606, 17.407], [0.506, 4.859, 23.407], [8.235, 3.109, 21.649], [8.237, 6.61, 21.647], [0.335, 10.604, 16.331], [4.502, 8.559, 19.146], [6.657, 5.01, 19.755], [1.239, 7.053, 17.314], [0.704, 6.617, 19.136], [10.241, 1.863, 17.681], [10.486, 3.92, 14.114], [8.565, 4.859, 23.46], [8.27, 5.034, 18.292], [5.706, 3.11, 21.454], [3.317, 8.36, 23.462], [2.142, 3.016, 16.747], [1.106, 8.98, 15.545], [0.456, 3.108, 21.45], [9.71, 3.108, 23.037], [3.314, 4.86, 23.465], [9.123, 4.005, 19.72], [5.756, 4.858, 23.41], [9.713, 10.108, 23.041], [7.06, 1.354, 19.695], [9.71, 6.608, 23.038], [0.509, 1.36, 23.41], [3.191, 1.889, 18.298], [1.874, 4.86, 21.937], [2.987, 10.11, 21.65], [0.305, 3.278, 19.262], [5.709, 6.609, 21.453], [9.287, 6.798, 18.797], [7.006, 8.332, 19.755], [1.475, 4.841, 19.714], [8.567, 1.361, 23.465], [4.461, 10.11, 23.039], [7.124, 1.359, 21.939], [10.17, 4.545, 17.5], [1.063, 10.085, 19.32], [5.55, 6.894, 19.25], [5.447, 4.25, 15.552], [2.984, 3.11, 21.652], [2.988, 6.608, 21.65], [5.78, 10.064, 19.327], [5.757, 1.361, 23.412], [1.873, 1.359, 21.935], [10.622, 3.28, 16.009], [1.564, 1.572, 19.794], [8.236, 10.11, 21.657], [1.876, 8.359, 21.936], [4.01, 3.606, 18.901], [8.567, 8.357, 23.464], [0.508, 8.361, 23.409], [7.123, 4.859, 21.936], [4.676, 1.732, 16.994], [5.803, 3.05, 19.342], [5.419, 6.066, 16.111], [9.867, 6.032, 13.585], [10.069, 9.655, 18.219], [4.553, 7.026, 14.63], [7.94, 1.409, 17.31], [0.215, 2.0, 11.984], [7.236, 8.425, 11.68], [8.369, 8.451, 17.414], [7.111, 3.418, 17.797], [2.057, 10.628, 17.677], [7.814, 5.214, 13.104], [2.966, 4.129, 14.088], [0.982, 5.737, 12.042], [9.155, 2.01, 13.558], [2.991, 6.108, 13.433], [4.037, 9.628, 15.806], [0.551, 1.455, 14.854], [6.754, 10.006, 17.576], [2.032, 2.365, 13.237]]}, "run_times": ["melt and quench of 2 cells with the learned potential PET-MAD, 64 runs (162 atoms): 2,376 to 4,956 s each on 4 vCPUs (AMD EPYC, Intel Xeon).", "r²SCAN relaxation, 126 runs (162 atoms): 130 to 880 s each on 16 vCPUs (AMD EPYC, Intel Xeon).", "HSE06 single point, 4 runs (162 atoms): 788 to 1,684 s each on 16 vCPUs (Intel Xeon)."]}